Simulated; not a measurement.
{"formula": "ZnCo4O8", "space_group": "C2/m", "property": "lattice thermal conductivity", "of": {"temperature_K": 600}, "method": {"name": "the phonons' Boltzmann equation with three-phonon, four-phonon and isotope scattering but none by spins, and wave-like tunnelling between branches, on forces from r²SCAN+U", "program": "The DFT code, phono3py 4.13 and FourPhonon 1.3, with our own scripts for the force constants", "known_error": "In our test of r²SCAN near 300 K on 44 crystals that are bonded in three dimensions, it lay typically 13% above single crystals' measured values and 50% above polycrystals', and one in ten was off by a factor of 2. None of those was a metal or a magnet, or held hydrogen."}, "notes": ["The crystal is taken as perfectly ordered, and any mixing of its elements on one kind of site, as in a solid solution, would usually lower the conductivity, and greatly if their masses differ widely.", "The conductivity is a mean over directions, for the perfect lattice as it is at 0 K, whether or not that survives to this temperature.", "The force constants were fitted to the forces in 108 randomly displaced supercells, with Born charges found by perturbation theory with PBEsol+U, on the crystal as relaxed in that, with a U of 3.32 eV on Co.", "The strongest bonds set the cubic forces' share, which says little of a loosely held atom.", "The carriers' medians are weighted by the heat that each mode carries, and that of the free path needn't be the product of the other two. These medians follow whichever modes still carry the heat, so more scattering can raise them.", "The carriers' speed along a direction is only its part that way, and the figures that name no direction are of the mean.", "Branches are counted from the lowest at each wavevector.", "The phonons' mesh has 630 wavevectors, and a listed mode's share of the heat is that of all its equivalent wavevectors together. The modes nearest Γ also stand for the longer waves that the mesh misses, so their shares, and those of the lowest frequencies, depend on the mesh. The four-phonon rates are sampled at random, so the lifetime and share of a mode that is scattered mostly that way can be far off.", "Tunnelling between branches is in the conductivity, and is left out of the shares of the heat and of the medians.", "An element's sites are numbered in the order in which the structure lists them.", "The heat capacity and the diffusivity too are the vibrations' alone.", "Wavevectors q are in the reciprocal axes of the conventional cell.", "The remaining notes are on the crystal's structure and ground state.", "In our tests on oxides, the gap in r²SCAN with a U missed measured ones by 0.5 eV on average, and was about as often too wide as too narrow.", "r²SCAN+U can choose the wrong magnetic order, or give one to a crystal that really has none.", "With a U, an order of the d orbitals can distort a crystal far more than it really does."], "caution": "Some of these results are doubtful; see the notes after them.", "values": {"conductivity_W_per_m_K": 5.1, "conductivity_by_axis_W_per_m_K": {"a": 6.7, "b": 7.3, "c": 3.0}, "principal_conductivities_W_per_m_K": [1.2, 6.7, 7.3], "isotopically_pure_conductivity_W_per_m_K": 5.1, "conductivity_in_100_nm_grains_W_per_m_K": 4.6, "conductivity_by_axis_within_one_100_nm_grain_W_per_m_K": {"a": 6.1, "b": 6.7, "c": 2.6}, "frequency_below_which_heat_is_carried_in_100_nm_grains_cm-1": {"50%": 193, "90%": 387}, "percent_of_heat_by_the_lowest_three_branches_in_100_nm_grains": 28, "lattice_thermal_diffusivity_mm2_per_s": 1.4, "isochoric_heat_capacity_MJ_per_m3_K": 3.69, "heat_carriers": {"median_free_path_nm": 3.9, "median_speed_km_per_s": 4.0, "median_lifetime_ps": 1.1, "percent_of_heat_capacity_that_carries_half_the_heat": 4.1}, "heat_carriers_along_the_best_direction": {"median_speed_km_per_s": 3.3, "median_lifetime_ps": 1.0, "percent_of_heat_capacity_that_carries_half_the_heat": 2.9}, "heat_carriers_along_the_worst_direction": {"median_speed_km_per_s": 3.0, "median_lifetime_ps": 4.0, "percent_of_heat_capacity_that_carries_half_the_heat": 0.14}, "frequency_below_which_heat_is_carried_cm-1": {"50%": 176, "90%": 377}, "percent_of_heat_by_frequency_cm-1": {"0 to 100": 31, "100 to 200": 24, "200 to 300": 19, "300 to 400": 17, "400 to 500": 3, "500 to 600": 3, "over 600": 2}, "percent_of_heat_by_branch": {"1": 8, "2": 13, "3": 12, "4": 6, "5": 14, "6": 4, "7 to 39": 43}, "modes_that_carry_the_most_heat": [{"branch": 3, "at": "q = (0, 1/9, 0)", "equivalent_wavevectors": 2, "frequency_cm-1": 53, "speed_km_per_s": 7.6, "lifetime_ps": 14, "percent_of_heat": 2.8}, {"branch": 2, "at": "q = (1/5, 0, 0)", "equivalent_wavevectors": 2, "frequency_cm-1": 32, "speed_km_per_s": 4.3, "lifetime_ps": 30, "percent_of_heat": 2.5}, {"branch": 3, "at": "q = (1/5, 0, −1/7)", "equivalent_wavevectors": 2, "frequency_cm-1": 58, "speed_km_per_s": 6.9, "lifetime_ps": 7.8, "percent_of_heat": 1.8}, {"branch": 2, "at": "q = (0, 1/9, 0)", "equivalent_wavevectors": 2, "frequency_cm-1": 32, "speed_km_per_s": 4.7, "lifetime_ps": 18, "percent_of_heat": 1.4}, {"branch": 3, "at": "q = (0, 1/9, 1/7)", "equivalent_wavevectors": 4, "frequency_cm-1": 63, "speed_km_per_s": 6.2, "lifetime_ps": 4.2, "percent_of_heat": 1.2}, {"branch": 2, "at": "q = (1/5, 1/9, −1/7)", "equivalent_wavevectors": 4, "frequency_cm-1": 49, "speed_km_per_s": 4.4, "lifetime_ps": 7.8, "percent_of_heat": 1.1}, {"branch": 2, "at": "q = (0, 1/9, 1/7)", "equivalent_wavevectors": 4, "frequency_cm-1": 46, "speed_km_per_s": 3.8, "lifetime_ps": 9.3, "percent_of_heat": 1.0}, {"branch": 2, "at": "q = (1/5, 1/9, 0)", "equivalent_wavevectors": 4, "frequency_cm-1": 45, "speed_km_per_s": 4.5, "lifetime_ps": 6.6, "percent_of_heat": 0.9}], "heat_capacity_weighted_anharmonic_linewidth_percent_of_frequency": 3.7, "cubic_forces_at_classical_thermal_displacements_percent_of_harmonic": 19, "four_phonon_percent_of_heat_carrying_phonons_scattering": 21, "tunnelling_percent_of_conductivity": 16}, "structure": {"cell": {"a": 9.703, "b": 5.598, "c": 5.787, "beta": 122.82}, "sites": [["Zn", "2a", 0, 0, 0], ["Co", "2c", 0, 0, 0.5], ["Co", "2d", 0, 0.5, 0.5], ["Co", "4f", 0.25, 0.25, 0.5], ["O", "4i", 0.2317, 0, 0.6914], ["O", "4i", 0.2634, 0, 0.2953], ["O", "8j", 0.0216, 0.2446, 0.2958]], "relaxed_in": "r²SCAN+U (U = 2.3 eV on Co)", "starting_structure": "a calculated one from the Alexandria database"}, "ground_state": {"method": "r²SCAN+U", "program": "dft", "energy_above_hull_meV_per_atom": 152, "magnetic_order": "antiferromagnetic"}, "notes_on_the_results": {"notes": ["Those differ slightly, which adds to the error of any difference between the runs, and can by itself fail a check.", "The direction of the lowest principal value lies 1° from the normal to a and b.", "The forces are those of the antiferromagnetic state that was calculated, at 0 K. Its spins or orbitals then have less symmetry than the crystal, so the fit averages the force constants over their domains, and misses the harmonic forces by 1.7%. Heat that the spins carry is left out, and so is their scattering of phonons. That scattering would lower the lattice's part, above all where the spins are disordered. In our test at 300 K, MnF₂, MnO and MnTe, and NiO and Fe₂O₃ with a U, came out at 0.7 to 1.4 times their measured conductivities, but Cr₂O₃ at 3.4 times.", "The conductivity would be 27% higher without four-phonon scattering, and unchanged in the relaxation-time approximation.", "Our own correction for the longest sound waves, which phono3py's mesh samples poorly, gives 6% of the conductivity.", "The grains' walls are taken to scatter every phonon. The conductivity in grains includes 0.84 W/(m K) of tunnelling, which was calculated again with the walls' scattering added to the modes' widths. The values by axis within one grain include tunnelling.", "Tunnelling isn't calculated again for the mean values without four-phonon scattering and with one isotope of each element, but is held at 0.84 W/(m K).", "By the fitted force constants, the lowest optical mode at Γ is 86 cm⁻¹, moving the atoms mostly along a, with 81% of its kinetic energy on Zn and 14% on Co; and the lowest mode of the waves that double the cell, at q = (0, 0, 1/2), is 46 cm⁻¹, moving the atoms mostly along a, with 66% of its kinetic energy on Co (35% on Co3 and 16% on Co1) and 34% on O (16% on O3). A mode can be low because its atoms are heavy, so these shares needn't show which atom is held most loosely.", "The fitted force constants give no imaginary phonon.", "Its harmonic spectrum, by frozen waves, isn't settled, since shifts of the atoms by about 0.003 Å changed the energy or the moments by more than harmonic forces allow. So its stability isn't known, and the same may have spoilt the numbers here.", "The remaining notes are on the crystal's structure and ground state.", "The crystal's relaxation began in space group R-3m with 13 atoms in the primitive cell, and didn't keep that symmetry.", "Learned potentials relaxed some other structures of this formula and put them higher, and DFT didn't calculate them, so one may still be lower."]}, "run_times": {"this_property": ["Drawing of randomly displaced supercells: 2 s on 4 vCPUs (AMD EPYC).", "r²SCAN+U single point, 86 runs (spin-polarised): from 39 s (39 atoms, 12 k-points) to 8.6 min (65 atoms, 12 k-points) on 16 vCPUs, summing to 4.7 h.", "r²SCAN+U single point, 26 runs (spin-polarised): from 10 min (39 atoms, 12 k-points) to 90 min (65 atoms, 12 k-points) on 16 vCPUs (Intel Xeon), summing to 17 h.", "r²SCAN+U single point, with its SCF unconverged (65 atoms, 2×2×2 k-mesh, spin-polarised): 14 min on 16 vCPUs (Intel Xeon).", "PBEsol+U single point, 4 runs (13 atoms, spin-polarised): from 10 s (48 k-points, light settings) to 22 s (4×4×4 k-mesh) on 4 vCPUs (Intel Xeon), summing to 67 s.", "PBEsol+U single point, 2 runs (13 atoms, spin-polarised): 26 s (7×7×7 k-mesh) and 37 s (384 k-points) on 16 vCPUs (Intel Xeon).", "PBEsol+U search for the lowest filling of the orbitals, 2 runs (13 atoms, 3×3×3 k-mesh, spin-polarised, light settings): 12 s to 3.8 min each on 4 vCPUs (Intel Xeon).", "PBEsol+U relaxation (13 atoms, 150 k-points, spin-polarised, 7 steps): 54 s on 16 vCPUs (Intel Xeon).", "PBEsol+U single point with band energies, 3 runs (13 atoms, 7×7×7 k-mesh, spin-polarised): from 14 s (bands at 30 k-points) to 48 s (bands at 485 k-points) on 16 vCPUs, summing to 97 s.", "PBEsol+U DFPT permittivity and Born charges with their ground state (13 atoms, 210 k-points, further k-points of its own for the field's response, spin-polarised): 4.5 min on 16 vCPUs (Intel Xeon).", "phono3py and FourPhonon, phonon Boltzmann transport with three-phonon scattering and randomly sampled four-phonon processes, after a fit of force constants to given forces (13 atoms, 630 three-phonon q-points): 6.4 min on 16 vCPUs (Intel Xeon).", "Together these used 350 vCPU-hours."]}}